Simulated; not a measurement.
{"formula": "Cu4Al", "space_group": "I4/m", "property": "electric field gradients and quadrupole couplings", "method": {"name": "r²SCAN", "program": "dft", "known_error": "In our tests on 74 crystals, 83 quadrupole couplings of various elements lay typically 10% from the measured ones, and within 25% four times in five, though small ones can be far off."}, "notes": ["The gradients are for atoms at rest. Vzz is the tensor's principal value of largest size. A coupling is the size of eQVzz/h, for the isotope's tabulated quadrupole moment Q (Stone, IAEA, INDC(NDS)-0833, 2021)."], "caution": "Some of these results are doubtful; see the notes after them.", "values": {"sites": {"Cu": {"Vzz_1e21_V_per_m2": -1.51, "asymmetry": 0.96, "Vzz_axis": "at right angles to c", "isotope": "63Cu", "quadrupole_coupling_size_MHz": 8.05, "highest_NQR_line_MHz": 4.6}, "Al": {"Vzz_1e21_V_per_m2": 0.27, "asymmetry": 0.0, "isotope": "27Al", "quadrupole_coupling_size_MHz": 0.968, "highest_NQR_line_MHz": 0.29}}}, "structure": {"cell": {"a": 5.761, "c": 3.595}, "sites": [["Cu", "8h", 0.1979, 0.3988, 0], ["Al", "2a", 0, 0, 0]], "relaxed_in": "r²SCAN", "starting_structure": "a calculated one from the Alexandria database"}, "ground_state": {"method": "r²SCAN", "program": "dft", "energy_above_hull_meV_per_atom": 6, "magnetic_order": "none"}, "notes_on_the_results": {"notes": ["By Löwdin's projections, Cu's d orbitals hold 9.76 electrons, and dxy + dx²−y² − (dxz + dyz)/2 − dz² is −0.02, with z along the axis of Vzz. These counts move charge from anions to cations, so they compare only between sites with like neighbours, and to about 0.03 electron. A positive imbalance makes Vzz more positive, but uneven p orbitals, which aren't counted, often outweigh it.", "At Al, a coarser mesh of k-points may change the gradient by up to a quarter, or by 0.04 × 10²¹ V/m² where it is small.", "Where the asymmetry is near 1, Vzz's sign and axis say little.", "The remaining notes are on the crystal's structure and ground state.", "The crystal's relaxation began in space group C2/m with 5 atoms in the primitive cell, and ended within 0.03 Å of the higher symmetry of space group I4/m."]}, "run_times": {"this_property": ["r²SCAN single point with electric field gradients (5 atoms, 6,912 k-points): 10 s on 16 vCPUs (AMD EPYC).", "r²SCAN single point with electric field gradients (5 atoms, 3,072 k-points): 17 s on 4 vCPUs (AMD EPYC).", "r²SCAN single point (5 atoms, 1,440 k-points): 35 s on 4 vCPUs (Intel Xeon).", "Together these used 6.1 vCPU-minutes."]}}